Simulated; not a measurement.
{"formula": "TlDySe2", "space_group": "R-3m", "property": "self-trapping of a carrier as a small polaron", "of": {"carrier": "hole"}, "method": {"name": "r²SCAN+rVV10 supercell at one k-point, searched from several distortions in PBEsol, with the carrier's self-interaction avoided by taking its energy from an orbital of the distorted, neutral cell and its forces from a run with a twentieth of it", "program": "VASP 6.6.1, with our DFT code for the permittivities", "known_error": "In 34 cases in oxides and halides, of which only three were free holes, it agreed with measurement on whether a carrier traps itself."}, "notes": ["The values leave out spin–orbit coupling.", "The remaining notes are on the crystal's structure and ground state.", "Dy is calculated as trivalent, with its 4f electrons held in the core, so their moment and levels are left out. Its PAW file is pslibrary's, regenerated with an added f projector that was set by agreement with VASP.", "The gap in r²SCAN+rVV10 is typically 20 to 30% too narrow, by our tests.", "The ground state's values with spin–orbit coupling are our DFT code's without it, plus the changes that VASP finds in r²SCAN, since our DFT code can't add it with our PAW files that hold 4f electrons in the core."], "values": {"trapping_energy_eV": 0.0}, "structure": {"cell": {"a": 4.127, "c": 23.085}, "sites": [["Tl", "3a", 0, 0, 0], ["Dy", "3b", 0, 0, 0.5], ["Se", "6c", 0, 0, 0.2353]], "relaxed_in": "r²SCAN+rVV10", "starting_structure": "a calculated one from the Materials Project"}, "ground_state": {"method": "r²SCAN+rVV10", "program": "our DFT code", "energy_above_hull_meV_per_atom": 0, "magnetic_order_without_4f_moments": "none"}, "notes_on_the_results": {"notes": ["The supercell has 48 atoms, and its images lie 11.5 Å apart. In that cell, at one mean-value k-point, away from Γ, VASP relaxed four starting distortions with PBEsol, in which none bound the hole, and then the likeliest of them with r²SCAN+rVV10. In r²SCAN+rVV10, at that k-point, the undistorted cell's highest filled orbital is 70% on Se, 22% on Tl and 8% on Dy, counting only what lies within spheres about the atoms.", "No self-trapped hole was found. From the likeliest starting structure it spread too far to count as localised in both functionals, even when the forces that it exerts on the atoms were artificially increased. So the trapping energy is given as 0. A large polaron, wider than the cell, isn't ruled out.", "A starting distortion around a single atom was calculated for Se and Tl, and for no other element. The 4f shell of Dy is frozen, so the hole can't go into it here. If it does in the real crystal, it is trapped more deeply."]}, "run_times": {"this_property": ["Our DFT code, r²SCAN single point, 2 runs (4 atoms): 5 s (100 k-points) and 6 s (392 k-points) on 4 vCPUs (AMD EPYC).", "Our DFT code, r²SCAN single point with band energies, 3 runs (4 atoms, 100 k-points): from 5 s (bands at 26 k-points) to 6 s (bands at 68 k-points) on 4 vCPUs (AMD EPYC), summing to 16 s.", "Our DFT code, r²SCAN DFPT Γ-point phonons, permittivity and Born charges with their ground state (4 atoms, 196 k-points, 256-point k-mesh for the field's response in a reduced basis, 2,376-point k-mesh for the sum of the electric susceptibility): 2.6 min on 16 vCPUs (Intel Xeon).", "pydefect, finite-size charge corrections, 2 runs: 3 s each on 4 vCPUs (AMD EPYC)."]}}